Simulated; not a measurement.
{"formula": "NbIrP", "space_group": "P-62m", "property": "relaxed structure and formation energy", "method": {"name": "r²SCAN", "program": "our DFT code", "known_error": "On compounds other than oxides and halides in our tests, it missed measured formation enthalpies by 0.06 eV per atom and volumes by 1.6% on average. Its competing phases and elements may have used any of our builds. Put on one zero, their energies agreed within 0.13 meV per atom in nine of ten, but about one magnetic run in fifty ended in another state."}, "notes": ["A learned potential took the relaxation's first steps, and DFT finished it. No distortion of lower symmetry was looked for, except any that an order of spins or orbitals brings, so the crystal may be unstable against one.", "The values with spin–orbit coupling rest on a further run, with no atom moved. All the others leave it out. In our tests on six compounds, our DFT code and VASP differed by 0.01 eV per atom on average in the coupling's effect on the formation energy.", "The hull is built from a list of measured and predicted phases of these elements, in the same method. Most of those were relaxed by a learned potential and then loosely by DFT, which in a few left the potential's cell as it was.", "In our tests the cohesive energies of 22 transition metals missed by 0.4 eV per atom on average, and a compound carries its elements' errors in proportion.", "The states at the Fermi level are averaged over about 0.1 eV.", "A label such as P1 counts that element's sites, in the structure's order.", "The formation energy is relative to bcc Nb, fcc Ir and black P (measured enthalpies usually start from red P or else from white P, which lies higher)."], "values": {"formation_energy_eV_per_atom": -0.828, "energy_above_hull_meV_per_atom": 79, "cohesive_energy_eV_per_atom": 6.48, "band_gap_eV": 0.0, "states_at_fermi_level_per_eV_per_atom": 0.59, "unenhanced_sommerfeld_coefficient_mJ_per_K2_per_mol_of_atoms": 1.39, "density_g_per_cm3": 12.06, "volume_Å3_per_atom": 14.51, "magnetic_order": "none", "formation_energy_with_spin_orbit_eV_per_atom": -0.815, "band_gap_with_spin_orbit_eV": 0.0, "states_at_fermi_level_with_spin_orbit_per_eV_per_atom": 0.59, "dimensions_of_bonding": 3, "is_polar": false, "nearest_neighbours_Å": {"Ir–P": 2.31, "Nb–P": 2.48}, "neighbours": {"Nb": "5 P (1 at 2.48 and 4 at 2.72 Å), 6 Ir (2 at 2.84 and 4 at 2.93 Å) and 4 Nb at 3.30 Å", "Ir": "4 P (2 at 2.31 and 2 at 2.56 Å), 6 Nb (2 at 2.84 and 4 at 2.93 Å) and 2 Ir at 2.89 Å [IrP₄ tetrahedron, uneven bonds, angles 99 to 114°]", "P1": "3 Nb at 2.48 Å and 6 Ir at 2.56 Å", "P2": "3 Ir at 2.31 Å and 6 Nb at 2.72 Å [PIr₃Nb₆ tricapped trigonal prism]"}, "lowest_mixture_of_other_formulas": [{"formula": "NbP", "space_group": "I4_1md", "share_of_atoms": 0.476, "formation_energy_eV_per_atom": -1.107, "structure_is_from": "the Materials Project"}, {"formula": "NbIr3", "space_group": "P6_3/mmc", "share_of_atoms": 0.381, "formation_energy_eV_per_atom": -0.687, "structure_is_by_analogy": true}, {"formula": "IrP2", "space_group": "P2_1/c", "share_of_atoms": 0.143, "formation_energy_eV_per_atom": -0.829, "structure_is_from": "the Materials Project"}], "energy_above_that_mixture_meV_per_atom": 79}, "structure": {"cell": {"a": 6.224, "c": 3.892}, "sites": [["Nb", "3f", 0.3992, 0, 0], ["Ir", "3g", 0.7323, 0, 0.5], ["P", "1a", 0, 0, 0], ["P", "2d", "1/3", "2/3", 0.5]], "relaxed_in": "r²SCAN", "before_relaxation": {"source": "a calculated one from the Alexandria database", "space_group": "P-62m", "cell": {"a": 6.259, "c": 3.923}, "sites": [["Nb", "3f", 0.4004, 0, 0], ["Ir", "3g", 0.7333, 0, 0.5], ["P", "1a", 0, 0, 0], ["P", "2d", "1/3", "2/3", 0.5]]}}, "notes_on_the_results": {"notes": ["Through its 5 P, Nb shares edges with 6 Nb and 6 Ir, and corners with 10 Nb (Nb–P–Nb 120 to 139°) and 6 Ir. Through its 4 P, Ir shares edges with 6 Nb and 2 Ir, and corners with 6 Nb and 10 Ir (Ir–P–Ir 99 to 142°).", "Another structure of this formula, one built by analogy with a form of NbRhP, in space group Pnma, lies 7 meV per atom below the crystal. That structure has a formation energy of −0.835 eV per atom and 14.4 Å³ per atom, and is listed with 12 atoms in its primitive cell. On its own mesh of k-points, that structure's gap is zero in r²SCAN (a full calculation may find another magnetic order, and a gap that differs by about 1 eV).", "The NbIr₃ in the mixture lies 9 meV per atom below a measured form, which is in space group Pm-3m (COD 1538111).", "No lower state came from starting with parallel or opposed spins."]}, "run_times": {"relaxation_and_ground_state": ["The learned potential PET-MAD, first guess at the structure, which DFT may not use (9 atoms): 19 s on 4 vCPUs (AMD EPYC).", "Our DFT code, r²SCAN single point, 9 runs: from 12 s (9 atoms, 360 k-points, light settings) to 59 s (18 atoms, 180 k-points, spin-polarised, light settings) on 4 vCPUs (Intel Xeon), summing to 4.5 min.", "Our DFT code, r²SCAN single point, 3 runs (18 atoms, spin-polarised, light settings): from 23 s to 34 s (both of those: 180 k-points) on 16 vCPUs (Intel Xeon), summing to 83 s.", "Our DFT code, r²SCAN relaxation (9 atoms, 324 k-points, 7 steps): 39 s on 4 vCPUs (Intel Xeon).", "Our DFT code, r²SCAN single point with band energies (9 atoms, 490 k-points, bands at 168 k-points): 12 s on 16 vCPUs (Intel Xeon).", "Our DFT code, r²SCAN single point with density of states (9 atoms, 200 k-points, 1,600-point k-mesh for the density of states): 29 s on 4 vCPUs (Intel Xeon).", "Our DFT code, r²SCAN+SOC single point with density of states (9 atoms, 200 k-points, 1,600-point k-mesh for the density of states): 39 s on 16 vCPUs (Intel Xeon).", "Together these used 59 vCPU-minutes."]}}